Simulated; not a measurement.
{"formula": "SrCo2V2O8", "space_group": "I4_1cd", "property": "refractive index and optical absorption", "method": {"name": "r²SCAN+U by independent particles, moved to HSE06's gap, without excitons, local fields, phonons or spin–orbit coupling", "program": "dft", "known_error": "We have no test on magnets, and in our tests on 54 other crystals with direct gaps over 1.2 eV, it missed the refractive index measured below the gap by 3% on average."}, "notes": ["In a magnet one shift for all transitions is crude, and those within an ion's own shell, which colour many such crystals, are missing.", "The onsets share the error of HSE06's gap. In our tests on 44 magnetic insulators of 3d metals, HSE06 missed the measured gap, mostly an edge of absorption, by 0.7 eV on average, and was usually too wide.", "The remaining notes are on the crystal's structure and ground state.", "In our tests on oxides, the gap in r²SCAN with a U missed measured ones by 0.5 eV on average, and was about as often too wide as too narrow.", "r²SCAN+U can choose the wrong magnetic order, or give one to a crystal that really has none."], "structure": {"cell": {"a": 12.256, "c": 8.457}, "sites": [["Sr", "8a", 0, 0, 0], ["Co", "16b", 0.1666, 0.1702, 0.2883], ["V", "16b", 0.0796, 0.2616, 0.9178], ["O", "16b", 0.0007, 0.173, 0.3197], ["O", "16b", 0.0035, 0.3554, 0.5076], ["O", "16b", 0.1559, 0.1831, 0.048], ["O", "16b", 0.1594, 0.332, 0.782]], "relaxed_in": "r²SCAN+U (U = 2.3 eV on Co and 1 eV on V)", "starting_structure": "a calculated one from the Materials Project"}, "values": {"refractive_index_at_long_wavelengths": 2.13, "electronic_permittivity": 4.56, "refractive_index_at_589_nm": 2.22, "refractive_index_at_589_nm_by_polarisation": {"across c": 2.22, "along c": 2.2}, "birefringence_at_long_wavelengths": 0.023, "birefringence_at_589_nm": 0.02, "abbe_number": 18, "onset_of_direct_absorption_at_1_per_μm_eV": 3.77, "onset_above_band_gap_eV": 0.04, "onset_of_direct_absorption_at_10_per_μm_eV": 3.9, "direct_absorption_at_589_nm_per_μm": 0, "efficiency_of_an_ideal_solar_cell_0.5_μm_thick_by_direct_absorption_percent": 0.4}, "ground_state": {"method": "r²SCAN+U", "program": "dft", "energy_above_hull_meV_per_atom": 0, "magnetic_order": "antiferromagnetic"}, "notes_on_the_results": {"notes": ["Every transition is moved up by 0.92 eV, which makes the least direct gap 3.73 eV, as in HSE06. That is also its band gap.", "The transition across r²SCAN+U's least direct gap, at Γ, is forbidden or nearly so: its Kane energy 2|p|²/m is under 0.01 eV. The first transition at that point whose mean Kane energy is 1 eV or more lies 1.89 eV higher.", "The polarisations' onsets lie close together: their spread, from where one reaches 1 per μm to where all do, is 0.05 eV.", "Up to 11 eV, the mean ε₂, smoothed, has peaks of 3.2 at 4.7 eV, 5.9 at 5.7 eV and 5.2 at 8.3 eV."]}, "run_times": {"this_property": ["HSE06 single point (52 atoms, 2×2×2 k-mesh, spin-polarised): 1.7 min on 16 vCPUs (AMD EPYC).", "r²SCAN+U single point with independent-particle optics, 2 runs (52 atoms, 81 k-points, spin-polarised): 20 min (1 k-point for the optics, 178 empty bands) and 81 min (242 empty bands) on 16 vCPUs (AMD EPYC).", "Together these used 27 vCPU-hours."]}}